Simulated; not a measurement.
{"formula": "Y4O(NO3)(OH)9", "space_group": "P2_1", "property": "refractive index and optical absorption", "method": {"name": "r²SCAN by independent particles, moved to HSE06's gap, without excitons, local fields, phonons or spin–orbit coupling", "program": "dft", "known_error": "In our tests on 54 crystals with direct gaps over 1.2 eV, it missed the refractive index measured below the gap by 3% on average, while Abbe numbers were about a quarter too high, and absorption near the edge was often only half the measured."}, "notes": ["The nitrate ion also absorbs light near 4.1 eV, by an excitation within the ion, which a band gap leaves out (in water at 303 nm: Holliman et al., 2017, Sci. Rep. 7, 11105).", "Coordinates of k are in the reciprocal axes of the conventional cell.", "The remaining notes are on the crystal's structure and ground state.", "The gap in r²SCAN is typically 20 to 30% too narrow, by our tests."], "values": {"refractive_index_at_long_wavelengths": 1.69, "electronic_permittivity": 2.85, "refractive_index_at_589_nm": 1.71, "refractive_index_at_589_nm_by_polarisation": {"at 30° from a": 1.66, "along b": 1.73, "at 41° from c": 1.73}, "birefringence_at_long_wavelengths": 0.071, "birefringence_at_589_nm": 0.076, "abbe_number": 56, "onset_of_direct_absorption_at_1_per_μm_eV": 5.4, "onset_above_band_gap_eV": 0.12, "onset_of_direct_absorption_at_10_per_μm_eV": 6.68, "direct_absorption_at_589_nm_per_μm": 0, "efficiency_of_an_ideal_solar_cell_0.5_μm_thick_by_direct_absorption_percent": 0.0}, "structure": {"cell": {"a": 3.623, "b": 16.411, "c": 9.362, "beta": 101.37}, "sites": [["N", "2a", 0.1955, 0.0006, 0.2542], ["H", "2a", 0.0199, 0.4784, 0.0657], ["H", "2a", 0.0708, 0.1593, 0.1454], ["H", "2a", 0.0871, 0.8501, 0.1667], ["H", "2a", 0.2945, 0.548, 0.5135], ["H", "2a", 0.3169, 0.3582, 0.5963], ["H", "2a", 0.2755, 0.9095, 0.5248], ["H", "2a", 0.36, 0.6868, 0.7045], ["H", "2a", 0.4786, 0.893, 0.9458], ["H", "2a", 0.6354, 0.0596, 0.0452], ["Y", "2a", 0.1325, 0.3297, 0.273], ["Y", "2a", 0.2069, 0.722, 0.4003], ["Y", "2a", 0.368, 0.0399, 0.7328], ["Y", "2a", 0.4704, 0.2272, 0.9466], ["O", "2a", 0.0502, 0.2135, 0.1034], ["O", "2a", 0.0224, 0.9624, 0.1449], ["O", "2a", 0.1202, 0.0733, 0.2736], ["O", "2a", 0.0811, 0.47, 0.1699], ["O", "2a", 0.0939, 0.791, 0.175], ["O", "2a", 0.2116, 0.5764, 0.422], ["O", "2a", 0.259, 0.3105, 0.5355], ["O", "2a", 0.3275, 0.7367, 0.6497], ["O", "2a", 0.3174, 0.9104, 0.6294], ["O", "2a", 0.351, 0.1753, 0.7194], ["O", "2a", 0.443, 0.9649, 0.3454], ["O", "2a", 0.4967, 0.0899, 0.964], ["O", "2a", 0.4547, 0.8399, 0.9019]], "relaxed_in": "r²SCAN", "starting_structure": "a calculated one from the Materials Project"}, "ground_state": {"method": "r²SCAN", "program": "dft", "energy_above_hull_meV_per_atom": 0, "magnetic_order": "none"}, "notes_on_the_results": {"notes": ["Every transition is moved up by 1.34 eV, which makes the least direct gap 5.37 eV, as in HSE06. The band gap in HSE06 is 5.28 eV, and without phonons nothing is absorbed between the two.", "The transition across r²SCAN's least direct gap, at a point near k = (0.28, 0, −0.33), is weak: its Kane energy 2|p|²/m is 0.01 eV, as a mean over polarisations. That is summed over the 2 transitions within about 0.03 eV of the lowest. No transition at that point up to 3.0 eV higher has a mean Kane energy of 1 eV.", "The polarisations' onsets lie close together: their spread, from where one reaches 1 per μm to where all do, is 0.03 eV.", "Up to 12 eV, the mean ε₂, smoothed by 0.1 eV, has peaks of 2.1 at 6.9 eV and 4.1 at 10.8 eV.", "The onsets share the error of HSE06's gap. In our tests on crystals other than halides to which it gave 4 to 6 eV, HSE06 missed 14 measured band gaps by 0.4 eV on average, nearly always too narrow, and 28 edges of absorption by as much, either way."]}, "run_times": {"this_property": ["HSE06 single point with band energies (54 atoms, 10 k-points, bands at 7 k-points): 53 s on 16 vCPUs (AMD EPYC).", "r²SCAN single point with independent-particle optics (54 atoms, 36 k-points, 18-point k-mesh for the optics, 308 bands, k·p interpolation between the k-points): 60 s on 16 vCPUs (AMD EPYC).", "r²SCAN single point with independent-particle optics (54 atoms, 36 k-points, 1 k-point for the optics, 122 empty bands): 53 s on 16 vCPUs (AMD EPYC).", "Together these used 44 vCPU-minutes."]}}